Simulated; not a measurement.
{"formula": "BaCo10As6", "space_group": "Pnma", "property": "magnetic ground state among collinear orders", "method": {"name": "r²SCAN", "program": "dft", "known_error": "On metals of V to Ni other than oxides and halides in our tests, it told rightly whether a magnet has a net moment or is an antiferromagnet in 82 of 96, made strong magnets' net moments 14% too large on average, and gave moments to 13 of 22 that have no magnetic order. Its competing phases and elements may have used any of our builds. Put on one zero, their energies agreed within 0.13 meV per atom in nine of ten, but about one magnetic run in fifty ended in another state."}, "notes": ["The moments are spins alone, and a site's is that within a sphere whose radius is about 0.4 of its atom's shortest bond.", "A label such as Co1 counts that element's sites, in the structure's order.", "r²SCAN puts the magnetic metals Cr, Fe and Co too low in energy beside many of their compounds, so one that has been made can seem unstable, most of all where that element is among its competing phases.", "Plain r²SCAN's moments in the antiferromagnetic metals that we tested were about right where the measured ones are large, but 1 to 2 μB too high where those are about 2 μB or less. Plain r²SCAN also gives moments, small or large, to many metals that have no magnetic order."], "caution": "Some of these results are doubtful; see the notes after them.", "structure": {"cell": {"a": 16.304, "b": 6.81, "c": 8.983}, "sites": [["Ba", "4c", 0.2499, 0.25, 0.0405], ["Co", "4c", 0.0414, 0.25, 0.818], ["Co", "4c", 0.2023, 0.25, 0.6552], ["Co", "4c", 0.2972, 0.25, 0.4193], ["Co", "4c", 0.4378, 0.25, 0.2416], ["Co", "8d", 0.0653, 0.0062, 0.2836], ["Co", "8d", 0.0706, 0.059, 0.5693], ["Co", "8d", 0.0736, 0.5628, 0.0073], ["As", "4c", 0.0428, 0.25, 0.0859], ["As", "4c", 0.1577, 0.25, 0.4094], ["As", "4c", 0.3423, 0.25, 0.6678], ["As", "4c", 0.4563, 0.25, 0.9801], ["As", "8d", 0.1489, 0.0058, 0.7901]], "relaxed_in": "r²SCAN", "starting_structure": "a measured one from the Crystallography Open Database"}, "values": {"magnetic_order": "antiferromagnetic", "kind_of_order_is_decided_in_this_method": true, "net_moment_μB_per_formula_unit": 0.0, "site_moments_μB": {"Co1": [1.56, -1.56], "Co2": [0.37, -0.37], "Co3": [0.64, -0.64], "Co4": [0.97, -0.97], "Co5": [1.65, -1.65], "Co6": [0.88, -0.88], "Co7": [0.94, -0.94]}, "list_of_orders": [{"order": "the ground state's order (spins opposed in none of the Co5–Co7 pairs at 2.53 Å, none of the Co7–Co7 pairs at 2.55 Å, none of the Co1–Co5 pairs at 2.60 Å, all of the Co2–Co3 pairs at 2.62 Å and none of the Co2–Co6 pairs at 2.63 Å)", "energy_meV_per_magnetic_atom": -5.1}, {"order": "parallel spins", "energy_meV_per_magnetic_atom": 0}, {"order": "spins opposed in none of the Co5–Co7 pairs at 2.53 Å, none of the Co7–Co7 pairs at 2.55 Å, 1/4 of the Co1–Co5 pairs at 2.60 Å, 3/4 of the Co2–Co3 pairs at 2.62 Å and 1/4 of the Co2–Co6 pairs at 2.63 Å", "energy_meV_per_magnetic_atom": 0.9}, {"order": "spins opposed in all of the Co5–Co7 pairs at 2.53 Å, none of the Co7–Co7 pairs at 2.55 Å and all of the Co1–Co5 pairs at 2.60 Å (0.4 to 1.7 μB on only 9/10 of the Co)", "energy_meV_per_magnetic_atom": 25}]}, "ground_state": {"method": "r²SCAN", "program": "dft", "energy_above_hull_meV_per_atom": 60}, "notes_on_the_results": {"notes": ["By their coarse meshes of k-points, the list's energies can be several meV off.", "Spins are parallel out to 4.02 Å, and opposed in all of the Co3–Co6 pairs at 4.14 Å and in none of the Co7–Co7 pairs at 4.17 Å. That leaves out the Co atoms with smaller moments.", "This is the lowest state found from 91 collinear starts (one more did not converge). The list's distances and energies, per magnetic atom, are from rougher runs with fewer k-points, on the structure relaxed from parallel spins. With the two compared states relaxed and with the full k-points, this state lies 6.2 meV per magnetic atom below parallel spins. The list leaves out further states, from +2.6 up. The atoms that count as magnetic here are 9/10 of the Co."]}}